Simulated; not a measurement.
{"formula": "Mn2CoB2", "space_group": "P4/mbm", "property": "relaxed structure and formation energy", "method": {"name": "r²SCAN", "program": "dft", "known_error": "On magnetic metals in our tests, it missed measured formation enthalpies by 0.08 eV per atom and volumes by 2% on average. Its competing phases and elements may have used any of our builds. Put on one zero, their energies agreed within 0.13 meV per atom in nine of ten, but about one magnetic run in fifty ended in another state."}, "notes": ["A learned potential took the relaxation's first steps, and DFT finished it. No distortion of lower symmetry was looked for, except any that an order of spins or orbitals brings, so the crystal may be unstable against one.", "The hull is built from a list of measured and predicted phases of these elements, in the same method. Most of those were relaxed by a learned potential and then loosely by DFT, which in a few left the potential's cell as it was.", "In our tests the cohesive energies of 22 transition metals missed by 0.4 eV per atom on average, and a compound carries its elements' errors in proportion.", "The states at the Fermi level are averaged over about 0.1 eV.", "Our list of phases has no other structure of this formula, so none was compared.", "r²SCAN puts the magnetic metals Cr, Fe and Co too low in energy beside many of their compounds, so one that has been made can seem unstable, most of all where that element is among its competing phases. In our tests, the formation energies of CoSb, Co₂P, Zr₂Co, HfCo₂, FeGe, FeSi and Cr₃Si lay about 0.1 to 0.2 eV per atom above measured ones, but those of Pt's alloys with Cr or Fe (CrPt₃, FePt, FePt₃ and Fe₃Pt) lay about as far below.", "r²SCAN can give a metal moments that are too large, or that the real one lacks, and can choose the wrong order."], "structure": {"cell": {"a": 5.497, "c": 3.005}, "sites": [["Mn", "4g", 0.1749, 0.6749, 0], ["Co", "2b", 0, 0, 0.5], ["B", "4h", 0.3848, 0.8848, 0.5]], "relaxed_in": "r²SCAN", "before_relaxation": {"source": "a calculated one from the Alexandria database", "space_group": "P4/mbm", "cell": {"a": 5.19, "c": 3.126}, "sites": [["Mn", "4g", 0.173, 0.673, 0], ["Co", "2b", 0, 0, 0.5], ["B", "4h", 0.3797, 0.8797, 0.5]]}}, "values": {"formation_energy_eV_per_atom": -0.404, "energy_above_hull_meV_per_atom": 9, "cohesive_energy_eV_per_atom": 5.12, "band_gap_eV": 0.0, "states_at_fermi_level_per_eV_per_atom": 0.34, "unenhanced_sommerfeld_coefficient_mJ_per_K2_per_mol_of_atoms": 0.8, "density_g_per_cm3": 6.97, "volume_Å3_per_atom": 9.08, "magnetic_order": "ferromagnetic", "kind_of_order_is_decided_in_this_method": true, "net_moment_μB_per_formula_unit": 6.94, "dimensions_of_bonding": 3, "is_polar": false, "nearest_neighbours_Å": {"B–B": 1.79, "Co–B": 2.21, "Mn–B": 2.22}, "neighbours": {"Mn": "6 B at 2.22 Å, 4 Co at 2.52 Å and 7 Mn (1 at 2.72, 4 at 2.87 and 2 at 3.00 Å)", "Co": "4 B at 2.21 Å and 8 Mn at 2.52 Å", "B": "1 B at 1.79 Å, 2 Co at 2.21 Å and 6 Mn at 2.22 Å"}, "shortest_distances_of_other_pairs_Å": {"Co–Co": 3.0}, "lowest_mixture_of_other_formulas": [{"formula": "MnCoB", "space_group": "Pmma", "share_of_atoms": 0.6, "formation_energy_eV_per_atom": -0.376, "structure_is_from": "Alexandria"}, {"formula": "MnB", "space_group": "Pnma", "share_of_atoms": 0.4, "formation_energy_eV_per_atom": -0.468, "structure_is_from": "the Materials Project"}], "energy_above_that_mixture_meV_per_atom": 9}, "notes_on_the_results": {"notes": ["The formation energy is relative to antiferromagnetic δ-Mn (lower in r²SCAN than its usual form), ferromagnetic fcc Co (lower in r²SCAN than its usual form) and α-rhombohedral B."]}, "run_times": {"relaxation_and_ground_state": ["The learned potential PET-OMat, first guess at the structure, which DFT may not use (10 atoms): 10 s on 4 vCPUs (AMD EPYC).", "r²SCAN single point, 9 runs (10 atoms): from 7 s (90 k-points, spin-polarised) to 20 s (980 k-points, spin-polarised) on 4 vCPUs (AMD EPYC), summing to 1.9 min.", "r²SCAN single point, 13 runs (spin-polarised): from 9 s (10 atoms, 450 k-points, light settings) to 42 s (20 atoms, 250 k-points, light settings) on 16 vCPUs (AMD EPYC), summing to 3.7 min.", "r²SCAN relaxation, 3 runs (spin-polarised): from 12 s (10 atoms, 400 k-points, 7 steps) to 70 s (20 atoms, 200 k-points, 12 steps) on 16 vCPUs (AMD EPYC), summing to 1.9 min.", "r²SCAN single point with band energies (10 atoms, 980 k-points, bands at 229 k-points, spin-polarised): 13 s on 16 vCPUs (AMD EPYC).", "Together these used 1.7 vCPU-hours."]}}